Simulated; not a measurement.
{"material": "amorphous SiO₂/largely crystalline HfO₂ with an oxide layer of 50% Be and 50% Ra", "family": "dipole layers between amorphous silica and largely crystalline hafnia", "design": {"dopant": "Ra", "codopant": "Be", "share": 50}, "added_cations_1e14_per_cm2": {"Be": 3.63, "Ra": 3.63}, "method": "Learned potentials made this structure. NEP89 quenched the two films, and PET-MAD relaxed them, and then, with every mass set to 25 u, melted the middle of the stack at 5000 K, held it at 3200 K for 4.5 ps, cooled it to 1400 K in 9 ps and then to 100 K, and relaxed it. r²SCAN at 500 eV (PAW, Γ point, dipole correction) then relaxed it for up to 12 steps, towards 0.12 eV/Å. Atoms tagged 0 stayed where the potentials put them, and those tagged 2 moved as one body. The undoped stacks' and crystalline oxides' values were calculated beforehand in the DFT code, with the same PAW files. A threshold shift is the vacuum step of a blank, which is the same stack with a layer of HfO₂, less this stack's.", "check_against_measurements": "This method missed its check: for six elements, differences between mean shifts were 0.32 V off, where 0.25 was allowed and predicting no change gives 0.44. That supports a large change's direction, and not its size. The other quantities are unchecked. No measured shift was compared for Be. No measured shift was compared for Ra.", "limits": "There is no silicon channel, gate metal or fixed charge, and the layer was put at the interface by hand. The potentials have no explicit long-range electrostatics. PET-MAD's energies favour large dipoles more than r²SCAN's do, so it probably exaggerates differences between layers. The slab's free faces can set its gap. The melt's height is fixed by an assumed volume for each oxide, which the added thickness mostly repeats.", "note": "This is one small glass. Its step scatters from glass to glass by 0.6 to 1.2 V, depending on the layer, so only the mean of many is a prediction. A state's shares are as the DFT code divides it among the atoms, and another division would give other shares.", "zero_of_the_shifts": "The blank only adds HfO₂ to HfO₂, which should shift nothing, yet its vacuum step lies 0.26 ± 0.05 V from that of the stack with no layer, for an unknown cause. So the zero of these shifts is unsure by about that much, and those from the blank were mostly more negative than the measured ones.", "threshold_shift_of_all_cells_V": {"mean": -0.628, "standard_error": 0.077, "cells": 128, "mean_from_the_stack_with_no_layer": -0.363}, "r2SCAN": {"vacuum_step_hafnia_less_silica_eV": -1.792, "slab_gap_eV": 3.35, "highest_filled_state_shares": {"O": 0.95, "Si": 0.04, "Hf": 0.0, "Be": 0.0, "Ra": 0.01}, "lowest_empty_state_shares": {"O": 0.51, "Si": 0.01, "Hf": 0.29, "Be": 0.02, "Ra": 0.17}, "threshold_shift_V": 1.244, "largest_force_left_eV_per_angstrom": 0.078, "dopants": {"Be": {"effective_coordination_number": 3.19, "oxygen_bond_angstrom": 1.563, "share_of_its_oxygens_on_Si": 0.38, "share_of_its_oxygens_on_Hf": 0.62}, "Ra": {"effective_coordination_number": 5.43, "oxygen_bond_angstrom": 2.789, "share_of_its_oxygens_on_Si": 0.36, "share_of_its_oxygens_on_Hf": 0.73}}, "Si_O_Si_bridges": 44, "oxygens_on_one_Si": 8, "O_O_bonds": 0}, "structure_from_the_learned_potentials": {"cell_angstrom": [10.5, 10.5, 29.0], "elements": "O O Si Si O O O O O Si O O O Si Si Si O O Si O Si O O Si O Si O Si O O O O O O O Si Si O Si O Si Si Si O O O Si Si O Si O O O O Si O O Si O O O O O O Si O O O O O Si O Hf O O O O Hf Hf Hf O O O O O Hf O Hf O Hf O O O O Hf Hf O O Hf O O O Hf Hf Hf O O O O Hf O O Hf O O Hf Hf O O O O O O O O Hf O Hf O O O O Hf O O O Hf Hf O Hf O O Hf O Be O O Ra Be O Be Ra O O O Ra Ra O O Be", "tags": "0101110001010011111010110011101101100000001000010100000110111011010100112212122211112121211122221212111212221122211211221221111211121221222112121111111111111111", "positions_angstrom": [[4.548, 9.423, 6.3], [9.917, 3.468, 9.368], [1.286, 8.733, 8.909], [0.737, 2.573, 9.762], [5.642, 9.678, 17.84], [3.685, 1.322, 10.841], [8.358, 1.677, 8.47], [8.595, 7.397, 7.764], [8.01, 4.345, 7.575], [4.39, 6.468, 10.269], [7.079, 8.586, 5.81], [0.511, 1.504, 11.009], [4.397, 6.359, 8.687], [4.321, 5.8, 7.19], [5.254, 8.668, 11.732], [3.812, 0.792, 12.35], [9.006, 8.694, 10.047], [8.749, 0.115, 16.762], [8.99, 10.377, 12.859], [0.946, 1.65, 8.452], [9.365, 7.358, 9.173], [2.76, 8.645, 8.222], [5.944, 1.284, 9.7], [4.351, 3.492, 13.49], [8.089, 6.135, 5.584], [7.242, 4.876, 6.231], [6.468, 9.026, 10.706], [4.538, 2.145, 9.719], [4.791, 10.021, 12.498], [6.336, 0.711, 5.328], [4.143, 8.008, 10.779], [3.195, 5.696, 10.986], [6.229, 2.314, 7.368], [7.432, 4.034, 10.811], [5.906, 0.401, 15.624], [0.662, 1.818, 6.842], [0.393, 9.435, 6.234], [3.767, 2.085, 8.302], [6.037, 2.273, 5.77], [2.039, 2.406, 6.266], [8.977, 3.139, 8.039], [6.831, 1.205, 8.368], [1.102, 0.078, 11.53], [0.237, 0.528, 5.935], [6.647, 10.227, 7.747], [4.456, 2.57, 5.629], [3.451, 2.866, 6.885], [7.973, 9.318, 11.089], [1.895, 8.942, 5.793], [2.138, 4.605, 11.553], [9.952, 2.892, 6.756], [6.951, 3.549, 5.258], [3.434, 4.455, 7.167], [9.718, 8.455, 5.641], [8.378, 7.651, 6.176], [4.23, 1.844, 13.495], [1.923, 3.526, 10.288], [3.227, 8.516, 6.648], [8.232, 8.927, 12.714], [8.836, 0.795, 14.135], [2.309, 0.241, 12.618], [3.613, 6.975, 6.32], [4.862, 3.608, 10.192], [5.948, 6.134, 10.63], [6.135, 9.835, 6.25], [8.691, 6.116, 9.916], [0.512, 7.299, 9.086], [0.728, 5.07, 12.058], [0.296, 9.447, 7.848], [5.799, 5.492, 6.624], [7.477, 5.643, 10.861], [1.376, 9.556, 10.318], [1.483, 0.078, 22.212], [5.318, 8.832, 21.733], [5.612, 7.208, 19.767], [0.115, 0.082, 23.685], [7.714, 8.127, 16.961], [9.32, 1.827, 23.312], [1.483, 7.078, 22.211], [9.32, 8.826, 23.315], [7.243, 2.186, 17.571], [4.583, 3.995, 15.051], [6.509, 0.004, 20.0], [0.167, 8.345, 17.71], [5.363, 7.081, 23.691], [0.199, 5.111, 19.599], [8.175, 0.077, 23.74], [4.985, 5.281, 19.459], [2.595, 1.828, 21.928], [2.068, 7.281, 17.815], [9.724, 3.242, 18.712], [6.676, 6.259, 14.73], [0.116, 7.08, 23.685], [8.175, 3.578, 23.739], [4.068, 8.826, 23.316], [6.732, 7.078, 22.217], [3.436, 5.922, 18.346], [0.068, 5.334, 21.728], [0.289, 1.712, 19.493], [7.843, 1.828, 21.928], [0.058, 10.017, 12.663], [6.597, 3.614, 20.022], [9.008, 6.856, 17.66], [1.483, 3.578, 22.211], [4.848, 9.108, 19.654], [8.174, 7.077, 23.742], [5.364, 0.08, 23.689], [7.844, 5.329, 21.928], [1.315, 10.442, 20.158], [5.148, 1.919, 19.549], [7.846, 8.827, 21.929], [5.364, 3.58, 23.691], [4.067, 5.327, 23.317], [8.776, 5.615, 19.292], [5.919, 4.81, 17.703], [4.068, 1.826, 23.318], [7.76, 9.761, 18.289], [2.448, 7.879, 16.039], [0.069, 8.832, 21.728], [5.317, 5.332, 21.734], [1.297, 3.504, 20.098], [0.115, 3.579, 23.683], [2.923, 3.579, 23.739], [2.965, 8.942, 18.684], [4.001, 3.506, 19.578], [7.839, 3.892, 18.411], [1.041, 7.068, 20.001], [6.732, 0.077, 22.217], [4.562, 1.653, 17.641], [8.633, 8.21, 19.313], [0.55, 5.774, 17.724], [2.923, 0.077, 23.74], [6.498, 4.634, 15.683], [0.068, 1.833, 21.726], [2.596, 8.828, 21.925], [1.601, 1.124, 18.071], [9.319, 5.328, 23.313], [6.732, 3.578, 22.217], [5.317, 1.833, 21.733], [7.586, 1.348, 15.713], [7.862, 6.095, 12.362], [2.922, 7.078, 23.738], [10.463, 8.926, 19.687], [2.595, 5.328, 21.926], [5.947, 3.816, 11.217], [2.921, 3.944, 12.875], [8.384, 0.398, 11.412], [2.847, 3.47, 17.033], [5.252, 0.493, 17.004], [8.279, 5.136, 16.784], [2.527, 0.051, 19.064], [9.263, 3.755, 12.744], [5.688, 7.702, 12.934], [3.846, 0.411, 19.892], [9.394, 0.196, 19.333], [0.72, 9.989, 15.703], [5.111, 8.21, 15.504], [5.659, 3.947, 12.711], [7.568, 3.185, 14.916], [6.811, 6.699, 13.266]]}, "structure_after_r2SCAN": {"cell_angstrom": [10.5, 10.5, 29.0], "elements": "O O Si Si O O O O O Si O O O Si Si Si O O Si O Si O O Si O Si O Si O O O O O O O Si Si O Si O Si Si Si O O O Si Si O Si O O O O Si O O Si O O O O O O Si O O O O O Si O Hf O O O O Hf Hf Hf O O O O O Hf O Hf O Hf O O O O Hf Hf O O Hf O O O Hf Hf Hf O O O O Hf O O Hf O O Hf Hf O O O O O O O O Hf O Hf O O O O Hf O O O Hf Hf O Hf O O Hf O Be O O Ra Be O Be Ra O O O Ra Ra O O Be", "tags": "0101110001010011111010110011101101100000001000010100000110111011010100112212122211112121211122221212111212221122211211221221111211121221222112121111111111111111", "positions_angstrom": [[4.548, 9.423, 6.3], [9.915, 3.464, 9.37], [1.286, 8.733, 8.909], [0.712, 2.545, 9.774], [5.618, 9.457, 17.915], [3.698, 1.188, 10.814], [8.358, 1.677, 8.47], [8.595, 7.397, 7.764], [8.01, 4.345, 7.575], [4.368, 6.381, 10.278], [7.079, 8.586, 5.81], [0.45, 1.473, 11.014], [4.397, 6.359, 8.687], [4.321, 5.8, 7.19], [5.238, 8.545, 11.746], [3.8, 0.67, 12.33], [8.974, 8.717, 10.022], [8.773, -0.043, 16.816], [8.943, 10.31, 12.872], [0.946, 1.65, 8.452], [9.355, 7.36, 9.183], [2.76, 8.645, 8.222], [5.953, 1.279, 9.699], [4.41, 3.327, 13.515], [8.089, 6.135, 5.584], [7.242, 4.876, 6.231], [6.424, 8.978, 10.71], [4.52, 2.093, 9.734], [4.722, 9.865, 12.534], [6.336, 0.711, 5.328], [4.106, 7.911, 10.806], [3.164, 5.606, 10.98], [6.229, 2.314, 7.368], [7.411, 3.981, 10.748], [5.912, 0.271, 15.722], [0.662, 1.818, 6.842], [0.393, 9.435, 6.234], [3.767, 2.085, 8.302], [6.037, 2.273, 5.77], [2.039, 2.406, 6.266], [8.977, 3.139, 8.039], [6.831, 1.205, 8.368], [1.057, 0.052, 11.541], [0.237, 0.528, 5.935], [6.647, 10.227, 7.747], [4.456, 2.57, 5.629], [3.451, 2.866, 6.885], [7.928, 9.29, 11.084], [1.895, 8.942, 5.793], [2.165, 4.471, 11.584], [9.952, 2.892, 6.756], [6.951, 3.549, 5.258], [3.434, 4.455, 7.167], [9.718, 8.455, 5.641], [8.378, 7.651, 6.176], [4.275, 1.685, 13.484], [1.944, 3.436, 10.286], [3.227, 8.516, 6.648], [8.21, 8.858, 12.689], [8.791, 0.699, 14.171], [2.268, 0.221, 12.618], [3.613, 6.975, 6.32], [4.819, 3.536, 10.28], [5.93, 6.067, 10.643], [6.135, 9.835, 6.25], [8.666, 6.135, 9.942], [0.512, 7.299, 9.086], [0.752, 4.843, 12.158], [0.296, 9.447, 7.848], [5.799, 5.492, 6.624], [7.471, 5.584, 10.876], [1.367, 9.546, 10.321], [1.383, -0.143, 22.309], [5.218, 8.612, 21.83], [5.647, 6.986, 19.948], [0.015, -0.139, 23.782], [7.738, 7.981, 16.994], [9.22, 1.607, 23.409], [1.382, 6.858, 22.308], [9.22, 8.606, 23.412], [7.205, 1.914, 17.74], [4.563, 3.79, 15.09], [6.45, -0.206, 20.102], [0.149, 8.142, 17.816], [5.263, 6.86, 23.788], [0.119, 4.901, 19.688], [8.075, -0.143, 23.838], [4.946, 5.084, 19.551], [2.495, 1.607, 22.025], [2.032, 7.101, 17.903], [9.652, 3.033, 18.814], [6.587, 6.097, 14.771], [0.016, 6.86, 23.782], [8.075, 3.358, 23.836], [3.967, 8.606, 23.413], [6.632, 6.858, 22.314], [3.395, 5.751, 18.507], [-0.032, 5.113, 21.825], [0.236, 1.501, 19.573], [7.743, 1.608, 22.026], [0.014, 9.983, 12.662], [6.568, 3.402, 20.122], [8.963, 6.678, 17.744], [1.382, 3.358, 22.308], [4.813, 8.889, 19.723], [8.074, 6.857, 23.839], [5.263, -0.141, 23.787], [7.744, 5.108, 22.025], [1.254, 10.231, 20.258], [5.12, 1.698, 19.626], [7.746, 8.607, 22.026], [5.264, 3.359, 23.788], [3.967, 5.107, 23.414], [8.71, 5.414, 19.382], [5.846, 4.569, 17.788], [3.968, 1.606, 23.415], [7.741, 9.596, 18.322], [2.452, 7.721, 16.157], [-0.032, 8.612, 21.826], [5.217, 5.112, 21.831], [1.225, 3.29, 20.193], [0.015, 3.359, 23.78], [2.822, 3.358, 23.836], [2.912, 8.723, 18.834], [3.989, 3.295, 19.697], [7.775, 3.691, 18.488], [0.947, 6.852, 20.125], [6.632, -0.144, 22.315], [4.516, 1.414, 17.746], [8.571, 8.028, 19.374], [0.517, 5.562, 17.825], [2.823, -0.143, 23.837], [6.425, 4.488, 15.749], [-0.032, 1.612, 21.823], [2.496, 8.608, 22.022], [1.56, 0.92, 18.176], [9.219, 5.107, 23.41], [6.631, 3.358, 22.314], [5.216, 1.613, 21.83], [7.585, 1.208, 15.809], [7.84, 5.966, 12.399], [2.822, 6.857, 23.835], [10.397, 8.719, 19.779], [2.495, 5.108, 22.024], [5.962, 3.727, 11.246], [3.028, 3.805, 12.832], [8.314, 0.373, 11.449], [2.804, 3.29, 17.221], [5.262, 0.294, 17.111], [8.193, 4.98, 16.896], [2.482, -0.164, 19.179], [9.157, 3.525, 12.723], [5.701, 7.572, 12.923], [3.808, 0.189, 19.998], [9.338, -0.005, 19.433], [0.692, 9.801, 15.75], [5.076, 8.169, 15.438], [5.754, 3.764, 12.765], [7.573, 3.062, 15.07], [6.76, 6.522, 13.3]]}, "run_times": ["melt and quench of 2 cells with the learned potential PET-MAD, 64 runs (160 atoms): 2,158 to 6,108 s each on 4 vCPUs (AMD EPYC, Intel Xeon).", "r²SCAN relaxation, 128 runs (160 atoms): 242 to 1,417 s each on 16 vCPUs (AMD EPYC, Intel Xeon).", "HSE06 single point, 4 runs (160 atoms): 644 to 973 s each on 16 vCPUs (AMD EPYC, Intel Xeon)."]}